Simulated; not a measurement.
{"formula": "ZrZnSi", "space_group": "Pnma", "property": "electric field gradients and quadrupole couplings", "method": {"name": "r²SCAN", "program": "dft", "known_error": "In our tests on 74 crystals, 83 quadrupole couplings of various elements lay typically 10% from the measured ones, and within 25% four times in five, though small ones can be far off."}, "notes": ["The gradients are for atoms at rest. Vzz is the tensor's principal value of largest size. A coupling is the size of eQVzz/h, for the isotope's tabulated quadrupole moment Q (Stone, IAEA, INDC(NDS)-0833, 2021)."], "caution": "Some of these results are doubtful; see the notes after them.", "structure": {"cell": {"a": 6.531, "b": 3.894, "c": 7.687}, "sites": [["Zr", "4c", 0.0108, 0.25, 0.1769], ["Zn", "4c", 0.1726, 0.25, 0.5803], ["Si", "4c", 0.2824, 0.25, 0.8909]], "relaxed_in": "r²SCAN", "starting_structure": "a calculated one from the Open Quantum Materials Database"}, "values": {"sites": {"Zr": {"Vzz_1e21_V_per_m2": -3.39, "asymmetry": 0.19, "isotope": "91Zr", "quadrupole_coupling_size_MHz": 14.4, "highest_NQR_line_MHz": 4.29}, "Zn": {"Vzz_1e21_V_per_m2": 2.8, "asymmetry": 0.3, "Vzz_axis": "at 66° to its shortest bond (to Si)", "isotope": "67Zn", "quadrupole_coupling_size_MHz": 8.27, "highest_NQR_line_MHz": 2.44}, "Si": {"Vzz_1e21_V_per_m2": 3.32, "asymmetry": 0.05}}}, "ground_state": {"method": "r²SCAN", "program": "dft", "energy_above_hull_meV_per_atom": 32, "magnetic_order": "none"}, "notes_on_the_results": {"notes": ["At Zr and Si, a coarser mesh of k-points may change the gradient by up to a quarter, or by 0.04 × 10²¹ V/m² where it is small."]}, "run_times": {"this_property": ["r²SCAN single point with electric field gradients, 2 runs (12 atoms): 8 s (924 k-points) and 9 s (480 k-points) on 16 vCPUs."]}}